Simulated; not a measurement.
{"formula": "Y3Sn4", "space_group": "Cmcm", "property": "Mössbauer parameters", "of": {"nucleus": "119Sn"}, "method": {"name": "r²SCAN", "program": "dft", "known_error": "In our tests its isomer shifts missed 27 measured ones by 0.12 mm/s on average, and its splittings were typically a quarter off, and too large for tin(II)."}, "notes": ["The parameters are for atoms at rest. Velocities are for the γ ray of 23.87 keV. The splitting has the sign of eQVzz, for the excited level's tabulated quadrupole moment Q of −132 mb (Stone, IAEA, INDC(NDS)-0833, 2021). A site's number counts its element's sites in the structure's order.", "The isomer shift is against CaSnO₃ or SnO₂, from the density at the nucleus by a straight line that is fitted to the measured shifts of 27 sites. How well it ranks similar crystals hasn't been tested.", "Spin–orbit coupling is left out, which can move the gradients at and beside Sn. In our tests it moved some heavy elements' by next to nothing, and Bi's in Bi₂Se₃ by over half.", "Where the asymmetry is near 1, the signs and Vzz's axis say little."], "structure": {"cell": {"a": 4.33, "b": 11.439, "c": 15.507}, "sites": [["Y", "4c", 0, 0.0629, 0.25], ["Y", "8f", 0, 0.3369, 0.0973], ["Sn", "4a", 0, 0, 0], ["Sn", "4c", 0, 0.7963, 0.25], ["Sn", "8f", 0, 0.3725, 0.6081]], "relaxed_in": "r²SCAN", "starting_structure": "a calculated one, made by putting other elements into a structure from the Materials Project or the Crystallography Open Database and relaxing it with the learned potential PET-OMat"}, "values": {"sites": {"Sn1": {"isomer_shift_mm_per_s": 2.35, "quadrupole_splitting_mm_per_s": -2.77, "Vzz_1e21_V_per_m2": 29.5, "asymmetry": 0.91, "Vzz_axis": "at 44° to its shortest bond (to Sn)"}, "Sn2": {"isomer_shift_mm_per_s": 1.9, "quadrupole_splitting_mm_per_s": 0.67, "Vzz_1e21_V_per_m2": -7.79, "asymmetry": 0.51, "Vzz_axis": "along a"}, "Sn3": {"isomer_shift_mm_per_s": 1.96, "quadrupole_splitting_mm_per_s": -1.93, "Vzz_1e21_V_per_m2": 21.2, "asymmetry": 0.78, "Vzz_axis": "towards a neighbouring Sn"}}, "mean_isomer_shift_mm_per_s": 2.04}, "ground_state": {"method": "r²SCAN", "program": "dft", "energy_above_hull_meV_per_atom": 13, "magnetic_order": "none"}, "notes_on_the_results": {"notes": ["By Löwdin's projections, Sn1's valence shell holds 1.47 s and 2.69 p electrons, of which the p orbital along the axis of Vzz holds 0.67 electrons, and the two across it 1.01 each on average; Sn2's valence shell holds 1.35 s and 3.04 p electrons, of which the p orbital along the axis of Vzz holds 1.12 electrons, and the two across it 0.96 each on average; Sn3's valence shell holds 1.38 s and 3.04 p electrons, of which the p orbital along the axis of Vzz holds 0.80 electrons, and the two across it 1.12 each on average. These counts move charge from anions to cations, so they compare only between sites with like neighbours, and to about 0.03 electron. In our tests such counts followed large changes of a gradient, but not always those of about 10%. In a few test crystals an s electron was worth about +3.6 mm/s of shift, and a p electron −0.4."]}, "run_times": {"this_property": ["r²SCAN single point with electric field gradients, 2 runs (14 atoms): 8 s (288 k-points) and 17 s (480 k-points) on 16 vCPUs (AMD EPYC).", "r²SCAN single point (14 atoms, 288 k-points): 16 s on 16 vCPUs (AMD EPYC).", "Together these used 11 vCPU-minutes."]}}